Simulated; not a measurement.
{"formula": "Sr8Mn3N8", "space_group": "C2/m", "property": "band gap", "method": {"name": "HSE06, without phonons or spin–orbit coupling", "program": "dft", "known_error": "In our tests HSE06 and r²SCAN disagreed on which magnets are half-metals, as on Co₂MnSi and Co₂FeSi, and we have no test of one spin's gap against measurement."}, "notes": ["HSE06 exaggerates a metal's splitting of the spins, and can make a half-metal of one that really has no such gap, or no moments.", "The calculation keeps the crystal's symmetry, so it could miss a gap that needs orbitals or charges to order, or atoms to pair.", "The remaining notes are on the crystal's structure and ground state.", "r²SCAN can give a metal moments that are too large, or that the real one lacks, and can choose the wrong order."], "caution": "The crystal's structure or ground state is in some doubt; see the notes after the results.", "structure": {"cell": {"a": 18.904, "b": 5.316, "c": 7.574, "beta": 106.82}, "sites": [["Sr", "4i", 0.0952, 0, 0.4716], ["Sr", "4i", 0.1686, 0, 0.9636], ["Sr", "4i", 0.3017, 0, 0.6926], ["Sr", "4i", 0.4707, 0, 0.2491], ["Mn", "2a", 0, 0, 0], ["Mn", "4i", 0.3118, 0, 0.2937], ["N", "4i", 0.0268, 0, 0.7784], ["N", "4i", 0.2253, 0, 0.3278], ["N", "4i", 0.3222, 0, 0.0768], ["N", "4i", 0.3918, 0, 0.4872]], "relaxed_in": "r²SCAN", "starting_structure": "a calculated one from the Materials Project"}, "values": {"band_gap_eV": 0.0, "gap_of_one_spin_eV": 1.18}, "ground_state": {"method": "r²SCAN", "program": "dft", "energy_above_hull_meV_per_atom": 17, "band_gap_eV": 0.0, "magnetic_order": "ferrimagnetic"}, "notes_on_the_results": {"notes": ["It is a half-metal in HSE06: the majority spin has a gap of 1.18 eV, with the Fermi level about 0.5 eV above the gap's lower edge.", "In r²SCAN it is a half-metal too.", "The remaining notes are on the crystal's structure and ground state.", "Without a U, r²SCAN may turn an insulating nitride with moments into a metal: in our tests HSE06 opened a gap of over 0.3 eV in 12 of 40 such metals."]}, "run_times": {"this_property": ["HSE06 single point with band energies (19 atoms, 48 k-points, bands at 8 k-points, spin-polarised): 1.9 min on 16 vCPUs (AMD EPYC).", "HSE06 single point with band energies (19 atoms, 48 k-points, bands at 8 k-points, spin-polarised): 79 s on 32 vCPUs (AMD EPYC).", "PBEsol+U single point, 3 runs (19 atoms, 9 k-points, spin-polarised): 9 to 10 s each on 4 vCPUs (AMD EPYC), summing to 28 s.", "PBEsol+U search for the lowest filling of the orbitals (19 atoms, 9 k-points, spin-polarised, light settings): 11 s on 4 vCPUs (AMD EPYC).", "Together these used 75 vCPU-minutes."]}}